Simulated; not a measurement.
{"formula": "Zn5In2Te8", "space_group": "I-4m2", "property": "band gap under pressure", "method": {"name": "r²SCAN+rVV10, from cells of slightly less and more volume with the shape and atoms relaxed, at 0 K", "program": "dft", "known_error": "In our tests of r²SCAN on nine mostly stiff crystals without moments, the gap's dE/d ln V was on average 1.0 eV from the measured one and its dE/dP 7 meV per GPa, though a soft crystal's error per GPa can be many times that."}, "notes": ["The slopes leave out spin–orbit coupling, which can change them.", "The remaining notes are on the crystal's structure and ground state.", "Without spin–orbit coupling, a narrow gap in r²SCAN+rVV10 of a compound of Sb, Te, Hg or Tl can be too wide as well as too narrow.", "With spin–orbit coupling a gap in r²SCAN+rVV10 is usually too narrow, so it needn't be nearer the real one than the gap without."], "caution": "Some of these results are doubtful; see the notes after them.", "structure": {"cell": {"a": 8.651, "c": 12.271}, "sites": [["Zn", "2a", 0, 0, 0], ["Zn", "8h", 0.2364, 0.7364, 0.25], ["In", "4f", 0, 0.5, 0.0122], ["Te", "8i", 0.2212, 0, 0.6216], ["Te", "8i", 0.243, 0, 0.1309]], "relaxed_in": "r²SCAN+rVV10", "starting_structure": "a calculated one, made by putting other elements into a structure from the Materials Project or the Crystallography Open Database and relaxing it with the learned potential PET-OMat"}, "values": {"gap_slope_with_pressure_meV_per_GPa": null, "gap_slope_with_log_volume_eV": null, "least_direct_gap_slope_with_log_volume_eV": null, "hydrostatic_bulk_modulus_GPa": 41.5}, "ground_state": {"method": "r²SCAN+rVV10", "program": "dft", "energy_above_hull_meV_per_atom": 10, "band_gap_eV": 1.11, "band_gap_with_spin_orbit_eV": 0.89, "magnetic_order": "none"}, "notes_on_the_results": {"notes": ["With 2% less and more volume (steps of 0.02 in ln V), and the shape and atoms relaxed, the pressure changes by +0.87 and −0.79 GPa, which is a bulk modulus of 41.5 GPa. Each 1% of volume changes a by 0.33% and c by 0.33%.", "The r²SCAN+rVV10 gap changes by +17 meV when squeezed and by −27 meV when stretched. Those make no single slope. The squeezed side alone gives a dE/d ln V of −0.87 eV and the stretched side −1.36, and neither counts as a result.", "The least direct gap changes by +17 meV when squeezed and by −27 meV when stretched. Those make no single slope. The squeezed side alone gives a dE/d ln V of −0.87 eV and the stretched side −1.36, and neither counts as a result."]}, "run_times": {"this_property": ["r²SCAN+rVV10 relaxation in a fixed cell, 5 runs (15 atoms, 5×5×5 k-mesh): from 13 s (1 step) to 32 s (5 steps) on 16 vCPUs (AMD EPYC), summing to 2.0 min.", "r²SCAN+rVV10 single point with band energies, 3 runs (15 atoms, 3×3×3 k-mesh, bands at 32 k-points): 11 to 15 s each on 16 vCPUs (AMD EPYC), summing to 40 s.", "Together these used 43 vCPU-minutes."]}}